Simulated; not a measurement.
{"material": "amorphous La₅₂Hf₄₈ oxide", "family": "amorphous high-κ oxides", "design": {"base": "Hf", "second": "La", "second_percent": 52, "third": null, "third_percent": 0, "fourth": null, "fourth_percent": 0, "nitrogen": 0}, "nominal_atomic_percent": {"Hf": 17.52, "La": 18.98, "O": 63.5}, "method": "One cell of this glass, which learned potentials quenched from the melt and DFT then relaxed. One cell's values scatter about the glass's. Springs kept the hot anions from pairing. So fast a quench leaves more disorder than a real glass has, and the composition may really crystallise or unmix. VASP then calculated the cells in r²SCAN+rVV10 at one k-point, without spin. A cell counts as relaxed if no force is over 0.15 eV/Å. A learned potential proposes how the ions follow a strain or a field, and directions in which it slides are pinned. That can leave one cell's modulus a fifth too high. The moduli are Voigt's averages, an upper bound. Neighbours are counted within 1.32 times the cation's usual distance to its three nearest anions, and their means are over the cations. The mean bond length averages each kind of bond's median. The formation energy is from the elements' crystals and molecules, whose runs had their own cutoff and k-meshes, with no correction. The electrons' responses are plain r²SCAN's. The spectrum is of independent electrons on a finer mesh, with the empty bands raised by HSE06's shift. Tauc's line is fitted where α is 30,000 to 200,000 per cm, and no gap is given where it ends well below the cells' lowest transitions. The index is at 633 nm, from ε∞ in a finite field, with that spectrum's dispersion.", "check_against_measurements": {"summary": "Against measurements on dense films and bulk glasses of oxides and oxynitrides, this method's mean error, and its root-mean-square error in a change, were: density 1% low and 5% (45 cases); Young's modulus 18% low and 21% (29 cases); index 1% high and 3% (34 cases); dielectric constant κ 3% low and 37% (76 cases); Tauc gap 13% low and 23% (31 cases, and 1 with no value). Over amorphous materials of all sorts, they were 1% high and 2% for 50 bond lengths, and 1% high and 13% for 53 coordination numbers. No formation energy or thermal conductivity was compared.", "properties": {"density": {"bar": "met", "least_change_taken_as_resolved": "12%"}, "Young's modulus": {"bar": "missed, with an error in a change of 21% (23% among films), against a bar of 11% and 64% for predicting no change", "least_change_taken_as_resolved": "26%"}, "refractive index": {"bar": "missed, with an error in a change of 4.1% among films, against a bar of 3.5% and 19% for predicting no change", "least_change_taken_as_resolved": "7%"}, "dielectric constant κ": {"bar": "missed, with an error in a change of 37% (45% among films), against a bar of 15% and 90% for predicting no change", "least_change_taken_as_resolved": "57%"}, "Tauc gap": {"bar": "missed, with an error in a change of 23%, against a bar of 9% and 39% for predicting no change", "least_change_taken_as_resolved": "26%"}, "mean bond length": {"bar": "missed, with an error in a change of 2.7% among films, against a bar of 2% and 22% for predicting no change", "least_change_taken_as_resolved": "4%"}, "mean coordination number": {"bar": "missed, with an error in a change of 13% (15% among films), against a bar of 10% and 69% for predicting no change", "least_change_taken_as_resolved": "17%"}}}, "known_limit": "In the comparison with measurements, five of nine films with much La or Zr had a calculated κ of 1.6 to 1.8 times the measured one, though two of LaLuO₃ had a third too little. So a rise in κ that comes from adding either may not be real.", "atoms_in_the_cell": {"Hf": 18, "La": 20, "O": 66}, "density_g_per_cm3": 7.53, "youngs_modulus_gpa": 97.266, "mean_coordination": 6.447, "mean_bond_length_angstrom": 2.296, "formation_energy_ev_per_atom": -3.757, "static_dielectric_constant": 21.899, "refractive_index": 2.057, "tauc_gap_ev": 5.166, "bulk_modulus_gpa": 96.601, "shear_modulus_gpa": 36.506, "electronic_dielectric_constant": 4.109, "hse06_gap_between_levels_at_gamma_ev": 5.024, "failures": [], "structure_from_the_learned_potential": {"cubic_cell_side_angstrom": 11.634, "positions_angstrom": {"Hf": [[1.444, 3.651, 1.472], [9.496, 9.0, 0.805], [8.713, 6.217, 9.75], [11.245, 5.97, 6.761], [2.232, 7.813, 6.214], [1.153, 5.29, 10.049], [0.11, 0.291, 2.476], [10.428, 5.747, 0.714], [6.382, 9.571, 2.17], [7.635, 6.487, 2.336], [4.147, 2.068, 5.869], [10.583, 2.604, 11.215], [5.159, 7.11, 4.445], [11.412, 10.723, 6.436], [6.22, 1.448, 8.234], [2.335, 10.27, 4.237], [2.784, 4.771, 4.649], [3.437, 8.032, 9.776]], "La": [[4.51, 5.976, 0.73], [0.58, 2.438, 7.489], [1.685, 7.218, 2.185], [8.544, 0.609, 5.232], [11.589, 8.757, 9.452], [10.452, 3.679, 3.791], [8.419, 8.589, 6.748], [2.83, 11.06, 8.225], [8.522, 0.59, 1.63], [5.557, 10.609, 5.299], [4.088, 1.283, 2.535], [9.424, 0.254, 8.949], [6.671, 9.577, 10.177], [8.369, 4.064, 6.947], [4.816, 5.255, 8.247], [10.475, 8.454, 3.857], [3.259, 10.238, 0.456], [3.275, 2.45, 10.448], [7.113, 3.356, 11.269], [6.437, 3.486, 3.569]], "O": [[1.504, 1.859, 2.397], [3.394, 3.778, 1.009], [3.082, 7.781, 0.402], [10.673, 2.194, 9.27], [2.443, 3.253, 5.973], [0.506, 11.202, 4.457], [7.257, 4.932, 9.122], [1.836, 9.905, 6.32], [2.68, 1.737, 8.346], [10.359, 10.354, 2.069], [6.411, 8.346, 5.383], [4.097, 3.271, 4.039], [3.729, 8.694, 4.92], [1.642, 7.136, 9.759], [5.778, 7.613, 2.459], [10.139, 9.859, 7.855], [10.765, 6.452, 10.372], [1.268, 4.698, 3.213], [9.89, 9.791, 10.702], [2.027, 9.715, 10.073], [7.945, 7.909, 9.057], [3.441, 7.555, 7.794], [11.07, 0.995, 0.661], [10.999, 7.66, 1.481], [4.233, 5.845, 5.753], [5.785, 1.435, 4.708], [0.502, 4.783, 8.274], [5.402, 9.462, 0.437], [1.238, 8.413, 4.162], [0.449, 7.817, 7.232], [6.598, 2.115, 1.695], [3.296, 0.351, 4.856], [3.106, 4.751, 9.737], [3.779, 0.801, 0.334], [4.824, 0.495, 7.149], [10.15, 1.336, 3.313], [7.791, 10.187, 0.736], [8.291, 8.393, 2.575], [7.421, 10.78, 6.671], [1.442, 5.997, 5.664], [1.773, 10.589, 2.285], [10.493, 0.87, 6.504], [0.579, 11.487, 8.145], [4.573, 10.46, 2.856], [5.514, 2.653, 9.675], [4.517, 9.715, 9.419], [8.044, 1.9, 7.569], [10.676, 4.084, 6.09], [0.996, 3.283, 11.004], [7.263, 10.993, 3.389], [9.782, 10.021, 5.292], [9.31, 4.44, 11.092], [7.049, 0.124, 9.457], [6.603, 5.067, 1.307], [8.618, 7.011, 0.267], [8.721, 1.742, 11.208], [5.484, 3.194, 6.965], [8.374, 3.132, 4.764], [10.926, 3.743, 1.381], [4.984, 6.79, 10.154], [9.545, 5.921, 7.946], [0.926, 5.596, 0.582], [9.408, 5.565, 2.563], [6.791, 5.816, 4.077], [3.609, 6.159, 3.187], [9.958, 6.931, 5.481]]}}, "structure_relaxed_by_dft": {"cubic_cell_side_angstrom": 11.583, "positions_angstrom": {"Hf": [[1.439, 3.623, 1.41], [9.425, 8.931, 0.784], [8.641, 6.203, 9.684], [11.161, 5.976, 6.693], [2.232, 7.742, 6.186], [1.1, 5.267, 9.978], [0.136, 0.272, 2.441], [10.344, 5.714, 0.702], [6.383, 9.496, 2.219], [7.648, 6.417, 2.474], [3.981, 2.024, 5.952], [10.508, 2.584, 11.145], [5.139, 7.069, 4.495], [11.409, 10.704, 6.404], [6.192, 1.529, 8.183], [2.387, 10.176, 4.194], [2.74, 4.746, 4.611], [3.425, 7.973, 9.757]], "La": [[4.58, 5.995, 0.785], [0.544, 2.457, 7.431], [1.662, 7.105, 2.155], [8.528, 0.624, 5.229], [11.535, 8.731, 9.439], [10.454, 3.627, 3.764], [8.424, 8.533, 6.741], [2.882, 10.954, 8.125], [8.502, 0.577, 1.64], [5.577, 10.59, 5.312], [3.997, 1.253, 2.546], [9.331, 0.255, 8.885], [6.665, 9.609, 10.155], [8.253, 4.14, 6.794], [4.813, 5.173, 8.236], [10.496, 8.538, 3.821], [3.301, 10.171, 0.429], [3.216, 2.421, 10.314], [7.041, 3.312, 11.265], [6.33, 3.427, 3.611]], "O": [[1.488, 1.879, 2.422], [3.38, 3.788, 0.944], [3.052, 7.721, 0.411], [10.618, 2.136, 9.221], [2.274, 3.233, 5.879], [0.488, 11.008, 4.38], [7.208, 4.924, 9.015], [1.84, 9.825, 6.282], [2.878, 1.782, 8.01], [10.34, 10.302, 2.008], [6.433, 8.307, 5.385], [4.001, 3.205, 4.065], [3.77, 8.655, 4.939], [1.633, 7.098, 9.709], [5.798, 7.536, 2.542], [10.177, 9.855, 7.836], [10.688, 6.434, 10.298], [1.265, 4.708, 3.136], [9.764, 9.767, 10.631], [2.013, 9.673, 10.044], [7.866, 7.919, 9.052], [3.44, 7.597, 7.776], [11.045, 0.987, 0.639], [10.957, 7.64, 1.429], [4.131, 5.84, 5.782], [5.701, 1.383, 4.729], [0.401, 4.776, 8.217], [5.41, 9.282, 0.487], [1.322, 8.33, 4.111], [0.46, 7.775, 7.22], [6.575, 2.09, 1.708], [3.225, 0.32, 4.927], [3.02, 4.684, 9.608], [3.742, 0.82, 0.296], [4.885, 0.432, 7.15], [10.143, 1.297, 3.305], [7.738, 10.147, 0.771], [8.288, 8.349, 2.586], [7.469, 10.749, 6.769], [1.387, 5.964, 5.604], [1.861, 10.626, 2.252], [10.511, 0.91, 6.421], [0.686, 11.526, 8.064], [4.557, 10.391, 2.89], [5.434, 2.764, 9.612], [4.49, 9.7, 9.484], [8.014, 1.978, 7.517], [10.571, 4.093, 6.039], [0.983, 3.251, 10.906], [7.258, 10.931, 3.423], [9.747, 10.007, 5.306], [9.245, 4.416, 11.014], [6.982, 0.247, 9.478], [6.639, 5.015, 1.408], [8.556, 6.969, 0.283], [8.667, 1.732, 11.181], [5.448, 3.193, 6.88], [8.332, 3.078, 4.671], [10.865, 3.71, 1.346], [4.944, 6.704, 10.148], [9.429, 6.02, 7.845], [0.876, 5.548, 0.533], [9.444, 5.544, 2.599], [6.794, 5.742, 4.215], [3.637, 6.115, 3.195], [9.923, 6.957, 5.392]]}}, "run_times": ["melt and quench on the learned potential PET-MAD-S 1.6 (with VASP's single points, to correct its pressure), 6 runs (96 to 104 atoms): 7,122 to 15,261 s each on 4 vCPUs (AMD EPYC, Intel Xeon).", "r²SCAN+rVV10 relaxation in VASP, 6 runs (96 to 104 atoms): 657 to 3,666 s each on 16 vCPUs (AMD EPYC, Intel Xeon).", "r²SCAN response to a field in VASP, 4 runs (96 to 104 atoms): 2,564 to 5,203 s each on 16 vCPUs (AMD EPYC, Intel Xeon).", "r²SCAN+rVV10 force constants in VASP, 4 runs (96 to 104 atoms): 1,064 to 1,668 s each on 16 vCPUs (AMD EPYC, Intel Xeon).", "r²SCAN+rVV10 elastic constants in VASP, 6 runs (96 to 104 atoms): 2,141 to 5,741 s each on 16 vCPUs (AMD EPYC, Intel Xeon).", "HSE06 levels in VASP, 4 runs (96 to 104 atoms): 401 to 686 s each on 16 vCPUs (AMD EPYC).", "r²SCAN optical spectrum in VASP, 4 runs (96 to 104 atoms): 920 to 1,694 s each on 16 vCPUs (AMD EPYC, Intel Xeon).", "r²SCAN response to a field in VASP (again, by damped steps, as the Born charges had missed their sum rule) (104 atoms): 2,296 s on 16 vCPUs (Intel Xeon)."]}